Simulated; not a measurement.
{"formula": "LiAuSn", "space_group": "P6_3/mmc", "property": "orbital make-up of the electronic states", "method": {"name": "r²SCAN, with Löwdin's projections of the states", "program": "our DFT code", "known_error": "In our tests on 61 crystals, our DFT code and VASP agreed within 0.05 eV on a centre and 1 point on a share nine times in ten, but another choice of orbitals often changes a share by 10 to 60% of itself, and typically moves a centre by 0.1 eV, or by 0.3 for an early metal's d and 0.7 for a metal's p."}, "notes": ["Our DFT code projects the states on free atoms' orbitals, made orthogonal by Löwdin's method, and our own script averages over energy, so counts and shares are approximate.", "A shell's centre is the mean energy of the middle 80% of its filled states, over all its element's atoms, and its marks are the means around their 10% and 90% points. Its count includes its share of the bonds, so a formally empty shell has one too.", "Energies are from the Fermi level, and states are counted down to −12 eV, or −17 for Sn 5s and Sn 5p. A shell may have gaps between its marks, so its centre is a mean and needn't be a level. Weight in a distant band can pull a mark far out, and the centre too.", "Densities of states are of both spins, and are converged to about 5%, except beside narrow peaks and in dips. Those at the Fermi level are averaged over about 0.1 eV, so beside a steep edge they take in its tail.", "The rest of the states lies in shells that aren't named, such as most elements' outer s, or in no orbital, as between the atoms. Most metals' empty p shells aren't projected on, so their neighbours' counts and shares take in part of that weight.", "These states are calculated without spin–orbit coupling, which would split Au 5d and Sn 5p."], "values": {"filled_shells": {"Au 5d": {"electrons_per_atom": 9.6, "centre_eV": -5.22, "lower_mark_eV": -6.1, "upper_mark_eV": -4.0}, "Sn 5s": {"electrons_per_atom": 1.6, "centre_eV": -7.6, "lower_mark_eV": -9.7, "upper_mark_eV": -2.2}, "Sn 5p": {"electrons_per_atom": 3.1, "centre_eV": -3.31, "lower_mark_eV": -6.3, "upper_mark_eV": -0.6}}, "states_at_the_fermi_level_per_eV_per_atom": 0.25, "mean_states_per_eV_per_atom_in_ranges_from_the_fermi_level": {"−1.5 to 0 eV": 0.28, "−0.3 to 0 eV": 0.24, "0 to 0.3 eV": 0.26, "0 to 1.5 eV": 0.3}, "shares_at_the_fermi_level_percent": {"Sn 5p": 67, "Au 5d": 10, "Sn 5s": 6, "the rest": 17}, "states_at_the_fermi_level_per_eV_per_atom_of_its_element": {"Au 5d": 0.074, "Sn 5s": 0.042, "Sn 5p": 0.5}}, "structure": {"cell": {"a": 4.714, "c": 6.021}, "sites": [["Li", "2a", 0, 0, 0], ["Au", "2c", "1/3", "2/3", 0.25], ["Sn", "2d", "1/3", "2/3", 0.75]], "relaxed_in": "r²SCAN", "starting_structure": "a measured one from the Crystallography Open Database"}, "ground_state": {"method": "r²SCAN", "program": "our DFT code", "energy_above_hull_meV_per_atom": 0, "magnetic_order": "none"}, "notes_on_the_results": {"notes": ["Within 1.5 eV of the Fermi level the density of states, per eV and atom and averaged over about 0.1 eV, is highest (0.48) at +1.30 eV. Within 1.5 eV of the Fermi level it is lowest (0.23) at −0.10 eV."]}, "run_times": {"this_property": ["Our DFT code, r²SCAN single point with density of states (6 atoms, 486 k-points, 2,816-point k-mesh for the density of states): 22 s on 4 vCPUs (AMD EPYC)."]}}